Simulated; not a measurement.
{"formula": "MoPd4Au", "space_group": "Pmmm", "property": "electric field gradients and quadrupole couplings", "method": {"name": "r²SCAN", "program": "our DFT code", "known_error": "These runs use's own PAW data, which differ from the ground state's."}, "notes": ["The gradients are for atoms at rest. Vzz is the tensor's principal value of largest size. A coupling is the size of eQVzz/h, for the isotope's tabulated quadrupole moment Q (Stone, IAEA, INDC(NDS)-0833, 2021). A site's number counts its element's sites in the structure's order.", "Spin–orbit coupling is left out, which can move the gradients at and beside Au. In our tests it moved some heavy elements' by next to nothing, and Bi's in Bi₂Se₃ by over half."], "caution": "Some of these results are doubtful; see the notes after them.", "structure": {"cell": {"a": 2.779, "b": 3.982, "c": 8.285}, "sites": [["Mo", "1a", 0, 0, 0], ["Pd", "2q", 0, 0, 0.3213], ["Pd", "2t", 0.5, 0.5, 0.16], ["Au", "1h", 0.5, 0.5, 0.5]], "relaxed_in": "r²SCAN", "starting_structure": "a calculated one from the Alexandria database"}, "values": {"sites": {"Mo": {"Vzz_1e21_V_per_m2": 4.26, "asymmetry": 0.15, "isotope": "95Mo", "quadrupole_coupling_size_MHz": 2.27, "highest_NQR_line_MHz": 0.677}, "Pd1": {"Vzz_1e21_V_per_m2": 9.08, "asymmetry": 0.06, "isotope": "105Pd", "quadrupole_coupling_size_MHz": 145, "highest_NQR_line_MHz": 43.4}, "Pd2": {"Vzz_1e21_V_per_m2": 4.38, "asymmetry": 0.19, "isotope": "105Pd", "quadrupole_coupling_size_MHz": 69.8, "highest_NQR_line_MHz": 20.8}, "Au": {"Vzz_1e21_V_per_m2": 2.45, "asymmetry": 0.1, "Vzz_axis": "along b", "isotope": "197Au", "quadrupole_coupling_size_MHz": 32.4, "highest_NQR_line_MHz": 16.2}}}, "ground_state": {"method": "r²SCAN", "program": "our DFT code", "energy_above_hull_meV_per_atom": 0, "magnetic_order": "none"}, "notes_on_the_results": {"notes": ["At Au, a coarser mesh of k-points changes the gradient by 5%.", "By Löwdin's projections in our DFT code, Au's d orbitals hold 9.72 electrons, and dxy + dx²−y² − (dxz + dyz)/2 − dz² is −0.02, with z along the axis of Vzz. These counts move charge from anions to cations, so they compare only between sites with like neighbours, and to about 0.03 electron. A positive imbalance makes Vzz more positive, but uneven p orbitals, which aren't counted, often outweigh it.", "The gradient at Pd1 and Pd2 is what is left of large parts that cancel. In our repeats of gradients over 0.3 × 10²¹ V/m² that passed our other checks, our DFT code's and VASP's sizes differed by over a quarter at 3 of 36 sites of Pd.", "The gradient at Au is less sure than the known error says. Those of linear gold(I) were 11 to 38% too small, and those of square-planar gold(III) up to 1.9 mm/s off, most of all where the measured one is near zero.", "At Mo, Pd1 and Pd2, a coarser mesh of k-points may change the gradient by up to a quarter, or by 0.04 × 10²¹ V/m² where it is small."]}, "run_times": {"this_property": ["Our DFT code, r²SCAN single point with electric field gradients (6 atoms, 4,116 k-points): 1.8 min on 4 vCPUs (Intel Xeon).", "Our DFT code, r²SCAN single point with electric field gradients on a coarser k-mesh as a check (6 atoms, 2,040 k-points): 51 s on 4 vCPUs (Intel Xeon).", "Our DFT code, r²SCAN single point (6 atoms, 936 k-points): 29 s on 4 vCPUs (AMD EPYC).", "Together these used 12 vCPU-minutes."]}}